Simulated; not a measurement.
{"formula": "LaMg4Pd2", "space_group": "Cmmm", "property": "Bader charges", "method": {"name": "r²SCAN, with Bader's analysis of the density", "program": "our DFT code", "known_error": "In our tests on over 100 crystals, our DFT code's and VASP's mean charges of an element differed by 0.01 e in the median, and by about 0.3 e at most, in perchlorates, where our DFT code's match a calculation with all the electrons."}, "notes": ["Sites are numbered by element in the order of the structure's list, and are given only where an element's atoms differ by 0.05 e or more.", "A Bader charge is not an oxidation state: in a salt it's usually smaller, and in an alloy it also counts how the atoms share the space.", "Our own script averages the atoms' charges, and gives any maximum of the density on a bond between two like atoms of a non-metal or metalloid to those atoms.", "Electrons between the atoms, as in an electride, count as an atom's unless the density has a maximum there."], "structure": {"cell": {"a": 4.294, "b": 16.725, "c": 4.26}, "sites": [["La", "2a", 0, 0, 0], ["Mg", "4i", 0, 0.3222, 0], ["Mg", "4j", 0, 0.1778, 0.5], ["Pd", "4j", 0, 0.4192, 0.5]], "relaxed_in": "r²SCAN", "starting_structure": "a calculated one from the Alexandria database"}, "values": {"mean_charges_e": {"La": 1.54, "Mg": 0.98, "Pd": -2.74}, "charges_of_unlike_sites_e": {"Mg1": 0.85, "Mg2": 1.11}, "mean_basin_volumes_Å3": {"La": 24.0, "Mg": 12.2, "Pd": 40.0}}, "ground_state": {"method": "r²SCAN", "program": "our DFT code", "energy_above_hull_meV_per_atom": 72, "magnetic_order": "none"}, "notes_on_the_results": {"notes": ["The remaining notes are on the crystal's structure and ground state.", "Another structure of this formula, one from Alexandria in space group P4_2/mnm, lies 64 meV per atom below the crystal."]}, "run_times": {"this_property": ["Our DFT code, r²SCAN single point with Bader charges (7 atoms, 540 k-points): 27 s on 4 vCPUs (Intel Xeon)."]}}